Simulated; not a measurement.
{"material": "amorphous SiO₂/largely crystalline HfO₂ with an oxide layer of 75% La and 25% Al", "family": "dipole layers between amorphous silica and largely crystalline hafnia", "design": {"dopant": "La", "codopant": "Al", "share": 25}, "added_cations_1e14_per_cm2": {"Al": 1.81, "La": 5.44}, "method": "Learned potentials made this structure. NEP89 quenched the two films, and PET-MAD relaxed them, and then, with every mass set to 25 u, melted the middle of the stack at 5000 K, held it at 3200 K for 4.5 ps, cooled it to 1400 K in 9 ps and then to 100 K, and relaxed it. r²SCAN at 500 eV (PAW, Γ point, dipole correction) then relaxed it for up to 12 steps, towards 0.12 eV/Å. Atoms tagged 0 stayed where the potentials put them, and those tagged 2 moved as one body. The undoped stacks' and crystalline oxides' values were calculated beforehand in the DFT code, with the same PAW files. A threshold shift is the vacuum step of a blank, which is the same stack with a layer of HfO₂, less this stack's.", "check_against_measurements": "This method missed its check: for six elements, differences between mean shifts were 0.32 V off, where 0.25 was allowed and predicting no change gives 0.44. That supports a large change's direction, and not its size. The other quantities are unchecked. Measured with Al alone, in other stacks: +40 mV for each 10¹⁴/cm² (Suarez-Segovia et al., IEEE Electron Device Letters), and +0.12 V for 0.56 nm of its oxide (Zheng et al., IEEE Transactions on Electron Devices, 2022).", "limits": "There is no silicon channel, gate metal or fixed charge, and the layer was put at the interface by hand. The potentials have no explicit long-range electrostatics. PET-MAD's energies favour large dipoles more than r²SCAN's do, so it probably exaggerates differences between layers. The slab's free faces can set its gap. The melt's height is fixed by an assumed volume for each oxide, which the added thickness mostly repeats.", "note": "This is one small glass. Its step scatters from glass to glass by 0.6 to 1.2 V, depending on the layer, so only the mean of many is a prediction. A state's shares are as the DFT code divides it among the atoms, and another division would give other shares.", "zero_of_the_shifts": "The blank only adds HfO₂ to HfO₂, which should shift nothing, yet its vacuum step lies 0.26 ± 0.05 V from that of the stack with no layer, for an unknown cause. So the zero of these shifts is unsure by about that much, and those from the blank were mostly more negative than the measured ones.", "threshold_shift_of_all_cells_V": {"mean": -0.486, "standard_error": 0.073, "cells": 128, "mean_from_the_stack_with_no_layer": -0.221}, "r2SCAN": {"vacuum_step_hafnia_less_silica_eV": -0.934, "slab_gap_eV": 4.434, "highest_filled_state_shares": {"O": 0.94, "Si": 0.0, "Hf": 0.01, "La": 0.04, "Al": 0.01}, "lowest_empty_state_shares": {"O": 0.58, "Si": 0.12, "Hf": 0.11, "La": 0.18, "Al": 0.0}, "threshold_shift_V": -0.658, "largest_force_left_eV_per_angstrom": 0.089, "dopants": {"Al": {"effective_coordination_number": 4.43, "oxygen_bond_angstrom": 1.798, "share_of_its_oxygens_on_Si": 0.11, "share_of_its_oxygens_on_Hf": 0.67}, "La": {"effective_coordination_number": 5.33, "oxygen_bond_angstrom": 2.405, "share_of_its_oxygens_on_Si": 0.39, "share_of_its_oxygens_on_Hf": 0.48}}, "Si_O_Si_bridges": 43, "oxygens_on_one_Si": 10, "O_O_bonds": 0}, "structure_from_the_learned_potentials": {"cell_angstrom": [10.5, 10.5, 29.0], "elements": "O O O Si O Si O Si O O O Si Si O Si O Si O O Si O O O Si Si O O O Si Si O Si O Si O Si O Si O Si O O Si O Si O O O O Si O O O O O O O O O O Si O Si O Si O O O O O Si O O O O O Hf O Hf Hf Hf Hf O O O O Hf O O Hf O O Hf O O Hf O O Hf O O O Hf O O O O Hf O Hf Hf O O O Hf O Hf O Hf O Hf O O Hf O O O O O O O O O O Hf Hf O Hf O Hf O O Hf O O O O O La La La O O Al La O O O O O O La Al La", "tags": "00010110010111000001011011011100011010101001101101001010110000110101000111112111221121212222221222112111212122122211121211122221211211212212211211111111111111111111", "positions_angstrom": [[5.747, 2.725, 7.486], [1.735, 3.892, 5.518], [0.318, 4.396, 7.664], [6.21, 3.073, 8.973], [6.294, 5.914, 7.346], [4.802, 4.3, 11.279], [0.82, 3.657, 10.162], [0.259, 4.372, 6.037], [9.318, 0.576, 5.256], [8.432, 6.349, 12.184], [5.131, 6.697, 5.25], [0.663, 8.826, 11.698], [0.577, 4.971, 9.178], [9.634, 2.129, 11.878], [8.843, 1.992, 5.916], [10.344, 5.91, 5.633], [7.461, 5.685, 8.448], [9.013, 8.357, 5.896], [1.593, 8.544, 7.62], [3.815, 9.642, 15.666], [6.5, 4.325, 5.295], [5.024, 0.092, 11.535], [9.97, 9.894, 12.034], [5.953, 2.95, 5.897], [1.8, 7.857, 9.087], [6.294, 4.873, 11.733], [3.918, 0.04, 8.483], [9.934, 5.75, 10.102], [9.942, 6.01, 11.709], [4.44, 9.022, 8.786], [9.634, 3.344, 5.426], [9.035, 6.769, 6.098], [1.346, 0.962, 8.288], [0.409, 3.189, 11.724], [1.634, 2.616, 12.567], [6.416, 5.857, 5.717], [0.72, 8.52, 10.092], [2.049, 9.017, 6.137], [5.888, 9.391, 9.463], [10.226, 0.905, 8.319], [7.144, 6.49, 9.818], [4.352, 7.884, 7.589], [3.193, 3.701, 6.246], [1.665, 6.219, 9.037], [6.96, 6.309, 11.424], [0.735, 9.336, 5.28], [3.283, 8.294, 9.752], [6.43, 1.643, 9.706], [9.304, 1.963, 7.485], [6.216, 0.212, 10.491], [8.743, 6.346, 7.67], [9.842, 10.011, 7.592], [0.001, 4.656, 12.428], [4.4, 3.028, 5.332], [6.23, 7.53, 12.163], [3.531, 5.275, 6.727], [5.035, 3.915, 9.703], [4.378, 3.023, 12.13], [7.236, 1.981, 5.581], [2.794, 10.474, 6.245], [9.833, 9.723, 5.992], [7.792, 6.409, 5.142], [9.212, 0.648, 11.294], [7.661, 0.144, 11.313], [3.943, 6.858, 6.353], [9.731, 0.8, 9.805], [7.516, 4.09, 8.765], [0.289, 7.297, 12.299], [2.828, 7.73, 5.539], [3.059, 2.506, 7.368], [2.815, 0.906, 7.597], [3.703, 10.186, 18.847], [2.353, 3.191, 16.312], [7.558, 5.25, 18.044], [4.339, 2.496, 14.684], [0.99, 10.435, 18.539], [0.454, 5.574, 23.427], [3.781, 4.477, 18.702], [9.113, 3.991, 18.635], [0.386, 1.457, 19.716], [2.205, 8.238, 22.322], [7.453, 5.574, 23.427], [2.345, 5.772, 16.678], [9.188, 2.763, 20.252], [7.454, 6.827, 21.844], [5.822, 8.012, 20.215], [9.203, 8.238, 22.325], [8.428, 6.252, 15.563], [7.452, 4.103, 22.039], [5.7, 2.987, 22.329], [0.452, 9.353, 22.04], [9.202, 4.426, 23.854], [7.455, 0.322, 23.433], [7.451, 1.576, 21.852], [9.195, 0.319, 19.779], [0.453, 0.321, 23.434], [5.708, 9.675, 23.855], [2.203, 4.424, 23.857], [4.078, 6.73, 16.19], [2.266, 2.332, 20.071], [7.456, 9.355, 22.036], [5.427, 5.234, 16.73], [7.414, 6.674, 19.726], [0.023, 5.311, 17.853], [5.698, 1.619, 23.806], [5.991, 7.268, 15.442], [2.202, 6.867, 23.795], [0.281, 6.632, 19.697], [5.703, 6.87, 23.797], [3.952, 5.574, 23.425], [5.758, 3.984, 18.361], [3.95, 4.101, 22.037], [9.201, 9.673, 23.858], [9.205, 1.617, 23.806], [2.262, 8.908, 18.326], [9.138, 7.97, 20.087], [5.646, 9.276, 18.567], [2.201, 1.614, 23.808], [1.883, 4.23, 17.929], [5.701, 4.429, 23.851], [4.124, 1.482, 19.696], [5.694, 2.777, 20.167], [4.235, 9.4, 14.125], [2.201, 2.984, 22.332], [0.453, 6.826, 21.842], [3.954, 6.827, 21.842], [2.206, 9.672, 23.852], [5.743, 5.45, 19.847], [9.206, 6.868, 23.799], [7.501, 2.745, 18.235], [2.151, 7.956, 20.132], [0.453, 1.574, 21.85], [7.137, 7.723, 17.938], [5.737, 0.236, 20.082], [9.201, 2.986, 22.331], [3.807, 6.221, 19.818], [3.95, 1.575, 21.85], [5.706, 8.238, 22.323], [0.521, 7.802, 17.997], [3.955, 0.322, 23.433], [3.958, 9.354, 22.039], [4.602, 2.199, 17.783], [7.441, 1.302, 19.704], [0.453, 4.101, 22.04], [2.737, 8.491, 16.236], [1.882, 5.41, 19.801], [3.468, 6.43, 14.308], [7.21, 10.468, 18.124], [7.663, 8.092, 14.251], [0.195, 6.794, 15.876], [3.904, 7.747, 12.404], [0.271, 2.809, 18.227], [5.098, 9.491, 16.614], [7.0, 6.296, 16.636], [9.196, 9.401, 17.9], [2.046, 9.319, 12.298], [3.735, 5.463, 11.644], [9.138, 5.427, 20.054], [4.032, 7.478, 18.252], [3.015, 0.517, 15.816], [9.456, 8.707, 15.59], [3.506, 0.952, 12.951], [3.684, 2.069, 16.248], [3.057, 4.16, 13.89]]}, "structure_after_r2SCAN": {"cell_angstrom": [10.5, 10.5, 29.0], "elements": "O O O Si O Si O Si O O O Si Si O Si O Si O O Si O O O Si Si O O O Si Si O Si O Si O Si O Si O Si O O Si O Si O O O O Si O O O O O O O O O O Si O Si O Si O O O O O Si O O O O O Hf O Hf Hf Hf Hf O O O O Hf O O Hf O O Hf O O Hf O O Hf O O O Hf O O O O Hf O Hf Hf O O O Hf O Hf O Hf O Hf O O Hf O O O O O O O O O O Hf Hf O Hf O Hf O O Hf O O O O O La La La O O Al La O O O O O O La Al La", "tags": "00010110010111000001011011011100011010101001101101001010110000110101000111112111221121212222221222112111212122122211121211122221211211212212211211111111111111111111", "positions_angstrom": [[5.747, 2.725, 7.486], [1.735, 3.892, 5.518], [0.318, 4.396, 7.664], [6.19, 3.101, 8.974], [6.294, 5.914, 7.346], [4.738, 4.396, 11.218], [0.766, 3.669, 10.154], [0.259, 4.372, 6.037], [9.318, 0.576, 5.256], [8.388, 6.376, 12.145], [5.131, 6.697, 5.25], [0.604, 8.866, 11.657], [0.553, 4.988, 9.175], [9.547, 2.174, 11.85], [8.843, 1.992, 5.916], [10.344, 5.91, 5.633], [7.461, 5.685, 8.448], [9.013, 8.357, 5.896], [1.593, 8.544, 7.62], [3.558, 9.748, 15.533], [6.5, 4.325, 5.295], [4.97, 0.087, 11.483], [9.898, 9.912, 12.002], [5.953, 2.95, 5.897], [1.775, 7.863, 9.084], [6.23, 4.935, 11.717], [3.918, 0.04, 8.483], [9.905, 5.779, 10.079], [9.898, 6.051, 11.684], [4.437, 9.023, 8.778], [9.634, 3.344, 5.426], [9.035, 6.769, 6.098], [1.346, 0.962, 8.288], [0.328, 3.224, 11.71], [1.543, 2.648, 12.554], [6.416, 5.857, 5.717], [0.673, 8.537, 10.055], [2.049, 9.017, 6.137], [5.893, 9.403, 9.426], [10.226, 0.905, 8.319], [7.127, 6.514, 9.788], [4.352, 7.884, 7.589], [3.193, 3.701, 6.246], [1.646, 6.228, 9.03], [6.92, 6.353, 11.392], [0.735, 9.336, 5.28], [3.259, 8.309, 9.731], [6.388, 1.67, 9.706], [9.304, 1.963, 7.485], [6.177, 0.224, 10.464], [8.743, 6.346, 7.67], [9.842, 10.011, 7.592], [-0.047, 4.7, 12.414], [4.4, 3.028, 5.332], [6.203, 7.616, 12.059], [3.531, 5.275, 6.727], [5.017, 3.98, 9.654], [4.262, 3.128, 12.048], [7.236, 1.981, 5.581], [2.794, 10.474, 6.245], [9.833, 9.723, 5.992], [7.792, 6.409, 5.142], [9.158, 0.681, 11.277], [7.615, 0.17, 11.29], [3.943, 6.858, 6.353], [9.73, 0.811, 9.802], [7.516, 4.09, 8.765], [0.241, 7.341, 12.272], [2.828, 7.73, 5.539], [3.059, 2.506, 7.368], [2.815, 0.906, 7.597], [3.447, 10.302, 18.694], [2.135, 3.279, 16.146], [7.325, 5.362, 17.866], [4.197, 2.627, 14.594], [0.736, 10.542, 18.398], [0.191, 5.66, 23.259], [3.533, 4.575, 18.523], [8.873, 4.098, 18.454], [0.134, 1.578, 19.547], [1.942, 8.324, 22.154], [7.19, 5.661, 23.259], [2.137, 5.863, 16.447], [8.933, 2.874, 20.076], [7.191, 6.913, 21.676], [5.555, 8.091, 20.053], [8.94, 8.324, 22.157], [8.241, 6.406, 15.425], [7.188, 4.189, 21.872], [5.437, 3.073, 22.161], [0.189, 9.439, 21.872], [8.938, 4.513, 23.686], [7.191, 0.408, 23.265], [7.188, 1.662, 21.684], [8.938, 0.443, 19.615], [0.19, 0.407, 23.266], [5.445, 9.761, 23.687], [1.94, 4.511, 23.689], [3.887, 6.902, 16.047], [2.01, 2.432, 19.92], [7.193, 9.442, 21.868], [5.192, 5.372, 16.573], [7.166, 6.764, 19.559], [-0.209, 5.429, 17.677], [5.435, 1.705, 23.638], [5.792, 7.372, 15.261], [1.938, 6.953, 23.627], [0.03, 6.723, 19.534], [5.44, 6.956, 23.629], [3.689, 5.66, 23.257], [5.515, 4.094, 18.186], [3.686, 4.187, 21.869], [8.938, 9.759, 23.69], [8.942, 1.703, 23.638], [2.01, 9.017, 18.195], [8.881, 8.062, 19.909], [5.395, 9.38, 18.446], [1.937, 1.701, 23.64], [1.644, 4.356, 17.731], [5.437, 4.515, 23.683], [3.868, 1.59, 19.544], [5.438, 2.882, 19.999], [4.079, 9.507, 14.029], [1.938, 3.07, 22.164], [0.19, 6.912, 21.674], [3.69, 6.913, 21.674], [1.942, 9.758, 23.685], [5.499, 5.539, 19.672], [8.942, 6.954, 23.631], [7.252, 2.859, 18.063], [1.89, 8.059, 19.984], [0.19, 1.66, 21.682], [6.873, 7.824, 17.779], [5.477, 0.341, 19.942], [8.938, 3.072, 22.163], [3.561, 6.305, 19.663], [3.687, 1.661, 21.682], [5.443, 8.324, 22.155], [0.29, 7.91, 17.845], [3.692, 0.408, 23.265], [3.694, 9.44, 21.871], [4.38, 2.292, 17.635], [7.178, 1.414, 19.533], [0.19, 4.187, 21.872], [2.445, 8.625, 16.078], [1.633, 5.507, 19.624], [3.267, 6.586, 14.173], [6.945, 10.574, 17.971], [7.505, 8.268, 14.144], [0.017, 6.953, 15.702], [3.865, 7.848, 12.322], [0.038, 2.927, 18.057], [4.807, 9.5, 16.501], [6.787, 6.415, 16.465], [8.962, 9.508, 17.775], [1.978, 9.402, 12.221], [3.686, 5.581, 11.523], [8.89, 5.518, 19.884], [3.744, 7.569, 18.108], [2.807, 0.647, 15.628], [9.283, 8.886, 15.444], [3.435, 1.067, 12.864], [3.479, 2.18, 16.11], [2.91, 4.304, 13.827]]}, "run_times": ["melt and quench of 2 cells with the learned potential PET-MAD, 64 runs (164 atoms): 2,437 to 4,564 s each on 4 vCPUs (AMD EPYC, Intel Xeon).", "r²SCAN relaxation, 128 runs (164 atoms): 139 to 1,220 s each on 16 vCPUs (AMD EPYC, Intel Xeon).", "HSE06 single point, 4 runs (164 atoms): 522 to 1,167 s each on 16 vCPUs (AMD EPYC, Intel Xeon)."]}